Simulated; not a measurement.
{"material": "amorphous Al₇₅B₂₅ oxide", "family": "silicate glasses and oxynitrides", "design": {"base": "Al", "second": "B", "second_percent": 25, "third": null, "third_percent": 0, "fourth": null, "fourth_percent": 0, "nitrogen": 0}, "nominal_atomic_percent": {"Al": 30.0, "B": 10.0, "O": 60.0}, "method": "One cell of this glass, which learned potentials quenched from the melt and DFT then relaxed. One cell's values scatter about the glass's. Springs kept the hot anions from pairing. So fast a quench leaves more disorder than a real glass has, and the composition may really crystallise or unmix. VASP then calculated the cells in r²SCAN+rVV10 at one k-point, without spin. A cell counts as relaxed if no force is over 0.15 eV/Å. A learned potential proposes how the ions follow a strain or a field, and directions in which it slides are pinned. That can leave one cell's modulus a fifth too high. The moduli are Voigt's averages, an upper bound. Neighbours are counted within 1.32 times the cation's usual distance to its three nearest anions, and their means are over the cations. The mean bond length averages each kind of bond's median. The formation energy is from the elements' crystals and molecules, whose runs had their own cutoff and k-meshes, with no correction. The electrons' responses are plain r²SCAN's. The spectrum is of independent electrons on a finer mesh, with the empty bands raised by HSE06's shift. Tauc's line is fitted where α is 30,000 to 200,000 per cm, and no gap is given where it ends well below the cells' lowest transitions. The index is at 633 nm, from ε∞ in a finite field, with that spectrum's dispersion.", "check_against_measurements": {"summary": "Against measurements on dense films and bulk glasses of oxides and oxynitrides, this method's mean error, and its root-mean-square error in a change, were: density 1% low and 5% (45 cases); Young's modulus 18% low and 21% (29 cases); index 1% high and 3% (34 cases); dielectric constant κ 3% low and 37% (76 cases); Tauc gap 13% low and 23% (31 cases, and 1 with no value). Over amorphous materials of all sorts, they were 1% high and 2% for 50 bond lengths, and 1% high and 13% for 53 coordination numbers. No formation energy or thermal conductivity was compared.", "properties": {"density": {"bar": "met", "least_change_taken_as_resolved": "12%"}, "Young's modulus": {"bar": "missed, with an error in a change of 21% (23% among films), against a bar of 11% and 64% for predicting no change", "least_change_taken_as_resolved": "26%"}, "refractive index": {"bar": "missed, with an error in a change of 4.1% among films, against a bar of 3.5% and 19% for predicting no change", "least_change_taken_as_resolved": "7%"}, "dielectric constant κ": {"bar": "missed, with an error in a change of 37% (45% among films), against a bar of 15% and 90% for predicting no change", "least_change_taken_as_resolved": "57%"}, "Tauc gap": {"bar": "missed, with an error in a change of 23%, against a bar of 9% and 39% for predicting no change", "least_change_taken_as_resolved": "26%"}, "mean bond length": {"bar": "missed, with an error in a change of 2.7% among films, against a bar of 2% and 22% for predicting no change", "least_change_taken_as_resolved": "4%"}, "mean coordination number": {"bar": "missed, with an error in a change of 13% (15% among films), against a bar of 10% and 69% for predicting no change", "least_change_taken_as_resolved": "17%"}}}, "atoms_in_the_cell": {"Al": 30, "B": 10, "O": 60}, "density_g_per_cm3": 2.78, "youngs_modulus_gpa": 115.584, "mean_coordination": 4.125, "mean_bond_length_angstrom": 1.73, "formation_energy_ev_per_atom": -3.038, "static_dielectric_constant": 6.172, "refractive_index": 1.61, "tauc_gap_ev": 6.098, "bulk_modulus_gpa": 87.648, "shear_modulus_gpa": 45.143, "electronic_dielectric_constant": 2.557, "hse06_gap_between_levels_at_gamma_ev": 5.684, "failures": [], "structure_from_the_learned_potential": {"cubic_cell_side_angstrom": 10.375, "positions_angstrom": {"Al": [[7.46, 9.664, 1.088], [1.445, 4.357, 3.312], [5.895, 0.184, 2.947], [7.977, 3.294, 4.256], [5.49, 8.758, 9.506], [3.635, 2.208, 3.074], [5.432, 4.439, 9.528], [0.827, 6.612, 5.147], [3.946, 4.834, 1.546], [5.781, 5.382, 6.561], [4.943, 0.938, 5.785], [7.831, 6.696, 10.084], [4.337, 8.932, 4.852], [9.713, 9.152, 5.173], [6.259, 2.344, 1.021], [0.179, 8.316, 2.392], [3.722, 6.406, 4.308], [5.081, 7.573, 1.98], [3.273, 0.597, 8.818], [0.688, 0.375, 7.563], [9.208, 0.602, 2.688], [10.312, 1.967, 4.8], [2.369, 2.495, 5.792], [9.507, 3.017, 1.372], [6.428, 6.24, 4.071], [3.247, 8.487, 7.24], [7.08, 4.936, 1.693], [1.449, 0.74, 1.08], [3.995, 6.586, 9.165], [6.392, 1.181, 8.875]], "B": [[2.365, 3.193, 7.934], [9.642, 4.432, 6.062], [1.226, 6.773, 7.961], [6.499, 2.737, 6.311], [7.535, 7.875, 6.049], [10.04, 5.745, 1.596], [9.615, 5.712, 8.25], [2.445, 9.969, 2.778], [8.273, 9.765, 7.445], [0.441, 2.715, 9.304]], "O": [[4.552, 7.665, 0.205], [3.11, 2.005, 7.714], [3.821, 2.024, 4.867], [10.03, 5.299, 5.096], [0.076, 4.485, 2.116], [7.832, 0.423, 8.115], [6.765, 3.959, 6.767], [1.472, 9.451, 1.902], [7.516, 0.538, 2.579], [6.861, 6.679, 5.896], [5.832, 9.207, 1.844], [6.653, 5.438, 10.276], [6.515, 6.551, 2.271], [2.396, 0.978, 2.669], [1.622, 3.407, 9.033], [6.692, 2.348, 5.006], [2.68, 0.951, 10.365], [8.788, 5.881, 1.067], [0.513, 6.762, 1.762], [5.608, 10.213, 4.589], [4.736, 7.966, 8.131], [8.521, 6.408, 8.545], [0.275, 1.43, 8.845], [1.03, 1.325, 6.117], [2.054, 5.719, 4.253], [5.797, 2.736, 9.634], [2.893, 3.708, 2.437], [8.232, 8.286, 4.97], [10.251, 1.347, 1.428], [5.471, 3.989, 1.632], [2.121, 9.772, 8.032], [0.458, 6.075, 8.815], [0.759, 7.25, 6.758], [3.29, 9.267, 3.465], [3.848, 5.079, 10.196], [7.485, 8.655, 7.175], [4.991, 5.316, 4.957], [3.993, 9.925, 6.333], [7.768, 3.26, 1.403], [4.977, 0.041, 9.042], [7.202, 8.394, 10.136], [6.974, 0.799, 0.202], [9.929, 0.257, 4.266], [5.073, 1.582, 2.276], [9.207, 3.162, 5.638], [0.374, 8.076, 4.191], [2.295, 3.936, 6.799], [7.472, 4.818, 3.625], [9.93, 3.329, 10.096], [3.298, 7.623, 5.627], [3.815, 6.319, 2.455], [4.975, 5.403, 8.09], [5.193, 7.639, 3.975], [2.508, 7.097, 8.302], [1.34, 2.961, 4.345], [9.635, 9.756, 6.904], [5.86, 1.749, 7.078], [9.215, 2.411, 3.317], [9.597, 4.657, 7.381], [9.149, 9.249, 1.848]]}}, "structure_relaxed_by_dft": {"cubic_cell_side_angstrom": 10.39, "positions_angstrom": {"Al": [[7.477, 9.681, 1.088], [1.457, 4.358, 3.318], [5.915, 0.186, 2.947], [7.991, 3.289, 4.25], [5.494, 8.776, 9.536], [3.653, 2.213, 3.078], [5.436, 4.447, 9.542], [0.806, 6.616, 5.149], [3.953, 4.84, 1.55], [5.785, 5.393, 6.571], [4.961, 0.939, 5.789], [7.836, 6.704, 10.11], [4.344, 8.943, 4.866], [9.724, 9.167, 5.173], [6.274, 2.349, 1.021], [0.176, 8.321, 2.387], [3.72, 6.416, 4.322], [5.094, 7.583, 1.986], [3.281, 0.608, 8.82], [0.684, 0.378, 7.568], [9.232, 0.603, 2.687], [10.331, 1.968, 4.808], [2.379, 2.49, 5.805], [9.526, 3.022, 1.389], [6.433, 6.243, 4.074], [3.265, 8.504, 7.258], [7.091, 4.939, 1.7], [1.462, 0.741, 1.084], [4.003, 6.599, 9.183], [6.395, 1.185, 8.889]], "B": [[2.377, 3.218, 7.936], [9.644, 4.433, 6.083], [1.238, 6.786, 7.971], [6.511, 2.742, 6.315], [7.544, 7.885, 6.057], [10.052, 5.746, 1.599], [9.631, 5.711, 8.276], [2.443, 9.983, 2.799], [8.28, 9.784, 7.454], [0.442, 2.739, 9.313]], "O": [[4.566, 7.671, 0.216], [3.113, 2.015, 7.711], [3.828, 2.021, 4.87], [10.019, 5.314, 5.12], [0.077, 4.49, 2.136], [7.832, 0.426, 8.127], [6.774, 3.973, 6.759], [1.465, 9.471, 1.913], [7.537, 0.537, 2.579], [6.865, 6.688, 5.903], [5.846, 9.218, 1.851], [6.661, 5.44, 10.293], [6.526, 6.558, 2.276], [2.419, 0.981, 2.665], [1.627, 3.43, 9.033], [6.707, 2.339, 5.008], [2.672, 0.963, 10.362], [8.79, 5.879, 1.08], [0.509, 6.773, 1.742], [5.608, 10.227, 4.584], [4.748, 7.984, 8.157], [8.54, 6.413, 8.578], [0.266, 1.459, 8.829], [1.037, 1.323, 6.121], [2.044, 5.737, 4.252], [5.806, 2.744, 9.649], [2.904, 3.711, 2.444], [8.236, 8.306, 4.973], [10.279, 1.351, 1.43], [5.48, 3.994, 1.632], [2.128, 9.797, 8.034], [0.464, 6.086, 8.826], [0.773, 7.254, 6.76], [3.261, 9.269, 3.507], [3.858, 5.09, 10.217], [7.494, 8.667, 7.186], [4.996, 5.326, 4.965], [4.016, 9.938, 6.351], [7.782, 3.263, 1.409], [4.977, 0.044, 9.06], [7.207, 8.405, 10.157], [6.979, 0.799, 0.202], [9.95, 0.258, 4.271], [5.091, 1.586, 2.279], [9.216, 3.158, 5.643], [0.356, 8.08, 4.188], [2.308, 3.955, 6.791], [7.473, 4.814, 3.629], [9.965, 3.35, 10.134], [3.318, 7.63, 5.65], [3.828, 6.322, 2.466], [4.981, 5.41, 8.104], [5.195, 7.65, 3.979], [2.516, 7.12, 8.323], [1.344, 2.969, 4.359], [9.644, 9.778, 6.907], [5.869, 1.754, 7.09], [9.236, 2.41, 3.319], [9.608, 4.652, 7.405], [9.166, 9.263, 1.841]]}}, "run_times": ["melt and quench on the learned potential PET-MAD-S 1.6 (with VASP's single points, to correct its pressure), 6 runs (100 atoms): 2,738 to 7,891 s each on 4 vCPUs (AMD EPYC, Intel Xeon).", "r²SCAN+rVV10 relaxation in VASP, 6 runs (100 atoms): 159 to 470 s each on 16 vCPUs (AMD EPYC, Intel Xeon).", "r²SCAN response to a field in VASP, 4 runs (100 atoms): 443 to 861 s each on 16 vCPUs (AMD EPYC, Intel Xeon).", "r²SCAN+rVV10 force constants in VASP, 4 runs (100 atoms): 328 to 614 s each on 16 vCPUs (AMD EPYC, Intel Xeon).", "r²SCAN+rVV10 elastic constants in VASP, 6 runs (100 atoms): 475 to 1,062 s each on 16 vCPUs (AMD EPYC, Intel Xeon).", "HSE06 levels in VASP, 4 runs (100 atoms): 133 to 149 s each on 16 vCPUs (AMD EPYC, Intel Xeon).", "r²SCAN optical spectrum in VASP, 4 runs (100 atoms): 400 to 545 s each on 16 vCPUs (AMD EPYC, Intel Xeon)."]}